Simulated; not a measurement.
{"formula": "CaAtCl", "space_group": "C2/m", "property": "refractive index and optical absorption", "method": {"name": "r²SCAN with spin–orbit coupling, by independent particles, with the shift that would give HSE06's gap without the coupling, and without excitons, local fields or phonons", "program": "dft", "known_error": "In our tests it missed 15 measured gaps of compounds of Tl, Pb or Bi by 0.4 eV on average, mostly too low, and eight refractive indices were 4% too high."}, "notes": ["Each transition is smeared by 0.1 eV, which limits how well an onset is placed.", "Local fields would lower the index and the absorption most for light polarised perpendicular to its layers. In our tests on four layered semiconductors, that index less the one within the layers was 0.2 to 0.6 too high, so a large birefringence may be half the real one, and a small one many times too small or of the wrong sign.", "The onsets rest on HSE06's gap, which is too narrow in such halides, and leave out excitons, which lower a real edge and so take back part of that error. In our tests on five, that gap lay from 1.5 eV under the measured edge of absorption to 0.3 above it.", "The remaining notes are on the crystal's structure and ground state.", "Nearly all the compounds of At from which the hull is built are copies of like elements' compounds, so a missing competing phase is likelier than usual.", "Spin–orbit coupling, left out unless a result names it, is strong in At. In our r²SCAN tests it raised four astatides' formation energies by 0.2 eV per At atom, lowered KAtF₄'s by as much, and narrowed the astatides' gaps by up to 0.9 eV.", "The gap in r²SCAN+rVV10 is typically 20 to 30% too narrow, by our tests.", "With spin–orbit coupling a gap in r²SCAN+rVV10 is usually too narrow, so it needn't be nearer the real one than the gap without."], "structure": {"cell": {"a": 14.161, "b": 4.359, "c": 7.372, "beta": 110.53}, "sites": [["Ca", "4i", 0.2473, 0, 0.2622], ["At", "4i", 0.1026, 0, 0.8156], ["Cl", "4i", 0.348, 0, 0.6538]], "relaxed_in": "r²SCAN+rVV10", "starting_structure": "a guess, made by putting other elements into another crystal's structure, with its cell estimated from like compounds, by learned potentials and a fit to DFT's volumes"}, "values": {"refractive_index_at_long_wavelengths": 1.93, "electronic_permittivity": 3.73, "refractive_index_at_589_nm": 2.0, "refractive_index_at_589_nm_by_polarisation": {"at 15° from a": 1.98, "at 36° from c": 1.99, "along b": 2.02}, "birefringence_at_long_wavelengths": 0.029, "birefringence_at_589_nm": 0.038, "abbe_number": 19, "onset_of_direct_absorption_at_1_per_μm_eV": 3.99, "onset_above_band_gap_eV": 0.23, "onset_of_direct_absorption_at_10_per_μm_eV": 4.4, "direct_absorption_at_589_nm_per_μm": 0, "efficiency_of_an_ideal_solar_cell_0.5_μm_thick_by_direct_absorption_percent": 0.0}, "ground_state": {"method": "r²SCAN+rVV10", "program": "dft", "energy_above_hull_meV_per_atom": 24, "magnetic_order": "none"}, "notes_on_the_results": {"notes": ["Every transition is moved up by 0.39 eV, which without the coupling would make the least direct gap 4.47 eV, as in HSE06. The coupling narrows r²SCAN's least direct gap by 0.58 eV, to 3.51 eV, which the shift makes 3.90 eV. It narrows r²SCAN's band gap by 0.66 eV, and the same change turns the 4.43 eV in HSE06 into 3.76 eV.", "Some polarisation reaches 1 per μm at 3.94 eV, and at 4.26 eV all of them do, a spread of 0.31 eV. The first polarisation lies along b and the last at 5° from c, 90° apart.", "Up to 11 eV, the mean ε₂, smoothed by 0.1 eV, has a peak of 4.6 at 7.4 eV.", "Without the coupling, by the same functional and shift, absorption would reach 1 per μm at 4.67 eV, which is 0.24 eV above its band gap of 4.43 eV; the spread between polarisations would be 0.47 eV; the index at 589 nm would be 1.96; the Abbe number would be 23.1; a film's efficiency would be 0.0%.", "The remaining notes are on the crystal's structure and ground state.", "The crystal's relaxation began in space group P-1 with 6 atoms in the primitive cell, and ended within 0.03 Å of the higher symmetry of space group C2/m."]}, "run_times": {"this_property": ["r²SCAN single point, 2 runs (6 atoms): 14 s (48 k-points) and 32 s (200 k-points) on 4 vCPUs (Intel Xeon).", "r²SCAN single point with band energies (6 atoms, 48 k-points, bands at 170 k-points): 5 s on 16 vCPUs (AMD EPYC).", "r²SCAN single point with band energies, 2 runs (6 atoms, 48 k-points): 12 s (bands at 15 k-points) and 23 s (bands at 53 k-points) on 4 vCPUs (Intel Xeon).", "HSE06 single point with band energies (6 atoms, 45 k-points, bands at 7 k-points): 28 s on 16 vCPUs (Intel Xeon).", "r²SCAN+SOC single point with band energies (6 atoms, 48 k-points, with a search for the band edges over many further k-points): 4.6 min on 16 vCPUs (Intel Xeon).", "r²SCAN+SOC single point with independent-particle optics (6 atoms, 144 k-points, 1,152-point k-mesh for the optics, 94 empty bands): 64 min on 16 vCPUs (Intel Xeon).", "r²SCAN single point with independent-particle optics (6 atoms, 144 k-points, 1,152-point k-mesh for the optics, 47 empty bands): 3.0 min on 16 vCPUs (Intel Xeon).", "r²SCAN single point with independent-particle optics (6 atoms, 96 k-points, 47 empty bands, k·p interpolation between the k-points): 10 min on 4 vCPUs (Intel Xeon).", "Together these used 20 vCPU-hours."]}}